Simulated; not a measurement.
{"formula": "Cu2MnZrS4", "space_group": "I-42m", "property": "band gap", "method": {"name": "HSE06, without phonons or spin–orbit coupling", "program": "dft", "known_error": "In our tests on 44 magnetic insulators of 3d metals, HSE06 missed the measured gap, mostly an edge of absorption, by 0.7 eV on average, and was usually too wide."}, "notes": ["Whether the gap is direct is judged in the zone of the magnetic cell, which is twice as large as the crystal's primitive cell and folds its bands.", "The remaining notes are on the crystal's structure and ground state.", "r²SCAN can choose the wrong magnetic order, or give one to a crystal that really has none."], "values": {"band_gap_eV": 2.35, "gap_type": "direct", "least_direct_gap_eV": 2.35}, "structure": {"cell": {"a": 5.51, "c": 10.707}, "sites": [["Cu", "4d", 0, 0.5, 0.25], ["Mn", "2a", 0, 0, 0], ["Zr", "2b", 0, 0, 0.5], ["S", "8i", 0.2472, 0.2472, 0.1336]], "relaxed_in": "r²SCAN", "starting_structure": "a calculated one from the Alexandria database"}, "ground_state": {"method": "r²SCAN", "program": "dft", "energy_above_hull_meV_per_atom": 61, "band_gap_eV": 1.42, "magnetic_order": "antiferromagnetic"}, "run_times": {"this_property": ["HSE06 single point with band energies (16 atoms, 24 k-points, bands at 3 k-points, spin-polarised): 1.9 min on 16 vCPUs (Intel Xeon)."]}}